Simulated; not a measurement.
{"formula": "Mg16AgZn12", "space_group": "Cm", "property": "relaxed structure and formation energy", "method": {"name": "r²SCAN", "program": "dft", "known_error": "On alloys and other crystals with few anions or none in our tests, it missed measured formation enthalpies by 0.05 eV per atom and volumes by 1.5% on average. Its competing phases and elements may have used any of our builds. Put on one zero, their energies agreed within 0.13 meV per atom in nine of ten, but about one magnetic run in fifty ended in another state."}, "notes": ["The hull is built from a list of measured and predicted phases of these elements, in the same method. Most of those were relaxed by a learned potential and then loosely by DFT, which in a few left the potential's cell as it was.", "In our tests the cohesive energies of 22 transition metals missed by 0.4 eV per atom on average, and a compound carries its elements' errors in proportion.", "The states at the Fermi level are averaged over about 0.1 eV.", "A label such as Mg1 counts that element's sites, in the structure's order.", "The formation energy is relative to hcp Mg, fcc Ag and hcp Zn.", "Our list of phases has no other structure of this formula, so none was compared."], "values": {"formation_energy_eV_per_atom": -0.084, "energy_above_hull_meV_per_atom": 38, "cohesive_energy_eV_per_atom": 1.74, "band_gap_eV": 0.0, "states_at_fermi_level_per_eV_per_atom": 0.32, "unenhanced_sommerfeld_coefficient_mJ_per_K2_per_mol_of_atoms": 0.76, "density_g_per_cm3": 4.08, "volume_Å3_per_atom": 17.97, "magnetic_order": "none", "dimensions_of_bonding": 3, "is_polar": true, "nearest_neighbours_Å": {"Zn–Zn": 2.55, "Mg–Zn": 2.75, "Ag–Zn": 2.8, "Mg–Ag": 2.81, "Mg–Mg": 2.93}, "neighbours": {"Mg1": "12 Zn at 2.97 to 3.13 Å and 4 Mg (1 at 2.98, 1 at 3.09 and 2 at 3.10 Å)", "Mg2": "1 Ag at 2.89 Å, 8 Zn at 2.92 to 3.35 Å and 5 Mg (2 at 3.00, 1 at 3.09 and 2 at 3.19 Å)", "Mg3": "6 Zn (2 at 2.89, 2 at 2.90 and 2 at 2.94 Å), 6 Mg (4 at 2.97 to 3.00 and 2 at 3.45 Å) and 1 Ag at 3.08 Å", "Mg4": "5 Zn (2 at 2.83, 1 at 2.88 and 2 at 3.16 Å) and 7 Mg at 2.96 to 3.02 Å", "Mg5 and Mg9": "5 Zn at 2.76 to 3.12 Å and 8 Mg at 2.93 to 3.47 Å", "Mg6": "5 Zn at 2.75 to 2.99 Å, 8 Mg at 2.98 to 3.56 Å and 1 Ag at 2.99 Å", "Mg7": "5 Zn at 2.78 to 3.08 Å, 1 Ag at 2.95 Å and 7 Mg at 2.95 to 3.19 Å", "Mg8": "7 Mg at 2.93 to 3.48 Å and 9 Zn at 2.96 to 3.30 Å", "Mg10": "5 Zn at 2.77 to 3.27 Å, 1 Ag at 2.81 Å and 7 Mg at 2.97 to 3.37 Å", "Ag": "5 Zn (1 at 2.80, 2 at 2.82 and 2 at 3.47 Å) and 8 Mg at 2.81 to 3.08 Å", "Zn1": "3 Zn (1 at 2.56 and 2 at 2.67 Å), 1 Ag at 2.80 Å and 7 Mg at 2.83 to 2.97 Å", "Zn2": "3 Zn (1 at 2.56 and 2 at 2.64 Å) and 8 Mg at 2.87 to 3.10 Å", "Zn3 and Zn5": "3 Zn at 2.55 to 2.65 Å and 9 Mg at 2.76 to 3.30 Å [distorted icosahedron]", "Zn4": "3 Zn (1 at 2.57, 1 at 2.63 and 1 at 2.64 Å), 8 Mg at 2.78 to 3.35 Å and 1 Ag at 2.82 Å [distorted icosahedron]", "Zn6": "3 Zn (1 at 2.59, 1 at 2.62 and 1 at 2.63 Å), 8 Mg at 2.75 to 3.23 Å and 1 Ag at 3.47 Å", "Zn7": "3 Zn (1 at 2.55, 1 at 2.67 and 1 at 2.71 Å) and 8 Mg at 2.83 to 3.13 Å"}, "lowest_mixture_of_other_formulas": [{"formula": "MgZn2", "space_group": "P6_3/mmc", "share_of_atoms": 0.621, "formation_energy_eV_per_atom": -0.165, "structure_is_from": "the Materials Project"}, {"formula": "Mg", "share_of_atoms": 0.217}, {"formula": "Mg26Ag7", "space_group": "Fm-3", "share_of_atoms": 0.163, "formation_energy_eV_per_atom": -0.117, "structure_is_from": "the Materials Project"}], "energy_above_that_mixture_meV_per_atom": 38}, "structure": {"cell": {"a": 10.166, "b": 14.025, "c": 8.831, "beta": 124.13}, "sites": [["Mg", "2a", 0, 0, 0], ["Mg", "2a", 0.0378, 0, 0.6767], ["Mg", "2a", 0.329, 0, 0.3382], ["Mg", "2a", 0.6127, 0, 0.3165], ["Mg", "4b", 0.023, 0.3009, 0.328], ["Mg", "4b", 0.0396, 0.373, 0.0025], ["Mg", "4b", 0.2108, 0.1923, 0.6896], ["Mg", "4b", 0.3256, 0.3201, 1.0059], ["Mg", "4b", 0.3477, 0.3427, 0.4114], ["Mg", "4b", 0.4617, 0.1547, 0.6157], ["Ag", "2a", 0.3263, 0, 0.6848], ["Zn", "2a", 0.6527, 0, 0.8342], ["Zn", "2a", 0.8154, 0, 0.1848], ["Zn", "4b", 0.0123, 0.1877, 0.8309], ["Zn", "4b", 0.0869, 0.0937, 0.3625], ["Zn", "4b", 0.1835, 0.188, 0.1929], ["Zn", "4b", 0.2816, 0.0924, 1.0184], ["Zn", "4b", 0.2495, 0.4033, 0.6534]], "relaxed_in": "r²SCAN", "before_relaxation": {"source": "a calculated one from the Alexandria database", "space_group": "Cm", "cell": {"a": 10.299, "b": 13.907, "c": 8.706, "beta": 119.7}, "sites": [["Mg", "2a", 0, 0, 0], ["Mg", "2a", 0.0164, 0, 0.6451], ["Mg", "2a", 0.3013, 0, 0.3107], ["Mg", "2a", 0.6185, 0, 0.3494], ["Mg", "4b", 0.0001, 0.3055, 0.3102], ["Mg", "4b", 0.0308, 0.3793, 0.002], ["Mg", "4b", 0.2086, 0.1968, 0.6653], ["Mg", "4b", 0.3133, 0.3147, 0.999], ["Mg", "4b", 0.3348, 0.3295, 0.4163], ["Mg", "4b", 0.4816, 0.1341, 0.6247], ["Ag", "2a", 0.3106, 0, 0.6923], ["Zn", "2a", 0.6778, 0, 0.8664], ["Zn", "2a", 0.8094, 0, 0.2016], ["Zn", "4b", 0.0076, 0.1955, 0.8172], ["Zn", "4b", 0.0651, 0.0949, 0.3484], ["Zn", "4b", 0.1613, 0.1905, 0.1689], ["Zn", "4b", 0.2583, 0.093, 0.9844], ["Zn", "4b", 0.2671, 0.4031, 0.6717]]}}, "notes_on_the_results": {"notes": ["DFT reaches this structure both by itself and after a learned potential has taken the relaxation's first steps. No distortion of lower symmetry was looked for, except any that an order of spins or orbitals brings, so the crystal may be unstable against one.", "No lower state came from starting with parallel spins."]}, "run_times": {"relaxation_and_ground_state": ["The learned potential PET-MAD, first guess at the structure, which DFT may not use (29 atoms): 13 s on 4 vCPUs (AMD EPYC).", "r²SCAN single point, 10 runs (29 atoms): from 25 s (4×4×4 k-mesh, light settings) to 83 s (180 k-points) on 16 vCPUs (Intel Xeon), summing to 7.8 min.", "r²SCAN relaxation, 4 runs (29 atoms): from 31 s (36 k-points, 4 steps) to 3.8 min (180 k-points, 7 steps) on 16 vCPUs (Intel Xeon), summing to 6.7 min.", "r²SCAN single point with band energies (29 atoms, 96 k-points, bands at 145 k-points): 2.1 min on 16 vCPUs (Intel Xeon).", "Together these used 4.4 vCPU-hours."]}}